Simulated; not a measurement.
{"material": "amorphous C₆₄Si₁₉B₁₇ at 2.982 g/cm³", "family": "covalent amorphous films", "design": {"base": "C", "second": "B", "second_percent": 17, "third": "Si", "third_percent": 19, "fourth": null, "fourth_percent": 0, "packing": 105}, "nominal_atomic_percent": {"B": 17.0, "C": 64.0, "Si": 19.0}, "method": "One cell of this glass, which learned potentials quenched from the melt and DFT then relaxed. One cell's values scatter about the glass's. Springs hindered gas molecules from forming while it was hot, and where there is Si they also hinder any O from bonding to C or H. The density is an input. So fast a quench leaves far more dangling bonds than a real film has, and the composition may really crystallise or unmix. VASP then calculated the cells in r²SCAN+rVV10 at one k-point, without spin. A cell counts as relaxed if no force is over 0.15 eV/Å. A learned potential proposes how the ions follow a strain or a field, and directions in which it slides are pinned. That can leave one cell's modulus a fifth too high. The moduli are Voigt's averages, an upper bound. Neighbours are counted within 0.4 Å of the sum of their covalent radii but not across four-membered rings, and their means are over the atoms other than hydrogen. The mean bond length averages each kind of bond's median, and leaves out bonds to hydrogen. The formation energy is from the elements' crystals and molecules, whose runs had their own cutoff and k-meshes, with no correction. The electrons' responses are plain r²SCAN's. The spectrum is of independent electrons on a finer mesh, with the empty bands raised by HSE06's shift. The index is at 633 nm, from ε∞ in a finite field, with that spectrum's dispersion. A defect's absorption can pull a cell's index below √ε∞.", "check_against_measurements": {"summary": "Against measurements on deposited films, at their measured densities, this method's mean error, and its root-mean-square error in a change, were: Young's modulus 15% high and 31% (9 cases, and 4 with no value); index 31% high and 76% (10 cases, and 7 with no value); dielectric constant κ 4% low and 23% (13 cases, and 1 with no value). Over amorphous materials of all sorts, they were 1% high and 2% for 50 bond lengths, and 1% high and 13% for 53 coordination numbers. The index did no better than predicting no change. No formation energy or thermal conductivity was compared.", "properties": {"Young's modulus": {"bar": "missed, with an error in a change of 31%, against a bar of 22% and 143% for predicting no change", "least_change_taken_as_resolved": "37%"}, "dielectric constant κ": {"bar": "missed, with an error in a change of 23%, against a bar of 15% and 40% for predicting no change", "least_change_taken_as_resolved": "27%"}, "mean bond length": {"bar": "missed, with an error in a change of 2.7% among films, against a bar of 2% and 22% for predicting no change", "least_change_taken_as_resolved": "4%"}, "mean coordination number": {"bar": "missed, with an error in a change of 13% (15% among films), against a bar of 10% and 69% for predicting no change", "least_change_taken_as_resolved": "17%"}}, "failed": {"refractive index": "an error in a change of 76%, against a bar of 3.5% and 18% for predicting no change"}}, "atoms_in_the_cell": {"B": 18, "C": 65, "Si": 19}, "density_g_per_cm3": 2.982, "youngs_modulus_gpa": 348.453, "mean_coordination": 3.922, "mean_bond_length_angstrom": 1.7, "formation_energy_ev_per_atom": 0.474, "pressure_gpa": 15.741, "bulk_modulus_gpa": 241.692, "shear_modulus_gpa": 138.307, "hse06_gap_between_levels_at_gamma_ev": 0.706, "failures": ["It gave no response to a field. Its ε∞ was very uneven or far too large, as a level in the gap can make it, and is left out."], "structure_from_the_learned_potential": {"cubic_cell_side_angstrom": 9.436, "positions_angstrom": {"B": [[2.06, 6.026, 7.564], [7.096, 7.96, 5.938], [6.644, 6.692, 1.59], [1.244, 3.576, 1.424], [8.284, 1.979, 5.345], [1.106, 3.514, 6.064], [7.067, 3.526, 0.166], [3.996, 6.774, 1.314], [3.118, 9.191, 0.342], [6.351, 1.941, 0.33], [6.935, 5.362, 6.877], [8.974, 1.311, 2.456], [2.312, 2.321, 4.906], [3.554, 0.356, 6.668], [8.956, 6.44, 6.604], [4.652, 7.577, 5.711], [4.175, 5.981, 3.839], [5.648, 2.993, 7.279]], "C": [[0.929, 6.551, 1.676], [8.547, 3.604, 9.369], [8.877, 0.238, 0.754], [1.082, 8.468, 7.166], [4.133, 3.026, 6.754], [2.158, 4.83, 6.346], [3.825, 8.552, 3.003], [4.682, 0.405, 7.798], [7.008, 2.741, 1.625], [1.001, 1.065, 2.987], [3.63, 7.033, 2.835], [8.208, 8.814, 6.494], [8.009, 6.183, 8.985], [0.961, 5.965, 8.633], [2.311, 4.661, 3.311], [8.665, 0.777, 6.54], [2.1, 7.61, 6.675], [8.119, 3.413, 6.406], [1.546, 6.288, 0.465], [1.742, 0.156, 9.209], [0.191, 1.074, 5.509], [9.245, 3.298, 1.054], [8.409, 2.715, 2.112], [6.719, 7.16, 3.073], [5.988, 0.904, 7.538], [4.078, 1.116, 5.276], [4.51, 5.829, 8.014], [2.224, 1.247, 7.027], [1.907, 2.232, 3.41], [6.889, 1.796, 4.533], [5.833, 3.193, 8.792], [1.246, 0.398, 7.853], [3.63, 4.55, 3.697], [4.917, 2.547, 0.242], [9.03, 6.73, 1.829], [7.987, 6.505, 0.916], [1.36, 3.633, 3.002], [2.424, 3.586, 0.517], [5.832, 8.513, 5.247], [1.388, 1.837, 5.95], [3.762, 2.595, 5.343], [2.935, 6.442, 0.33], [3.278, 6.134, 8.452], [6.822, 5.904, 8.33], [9.24, 1.086, 7.892], [9.129, 6.02, 8.145], [6.587, 0.089, 2.075], [5.586, 6.239, 8.816], [7.127, 4.566, 3.567], [9.231, 7.986, 6.898], [4.389, 3.404, 4.24], [6.683, 3.855, 6.401], [2.982, 9.218, 1.908], [0.862, 0.099, 0.822], [3.004, 2.43, 7.643], [3.377, 8.206, 6.257], [7.507, 6.455, 5.961], [4.853, 6.099, 5.192], [8.328, 0.64, 8.959], [6.873, 0.685, 8.785], [8.113, 0.039, 2.053], [9.096, 3.616, 5.364], [5.428, 6.974, 0.658], [1.624, 0.151, 2.042], [4.393, 9.36, 9.07]], "Si": [[5.915, 8.927, 0.46], [3.071, 9.105, 4.634], [6.102, 1.642, 2.824], [8.447, 7.909, 3.084], [3.872, 2.108, 2.888], [1.234, 6.3, 5.558], [5.675, 8.555, 3.378], [8.868, 3.851, 3.565], [9.213, 3.028, 7.84], [1.936, 3.896, 8.123], [6.644, 6.046, 4.462], [1.902, 6.439, 3.215], [0.728, 9.181, 4.333], [3.269, 1.934, 9.36], [5.855, 0.811, 5.674], [6.304, 4.58, 1.902], [4.086, 4.927, 6.447], [4.093, 3.824, 1.359], [6.189, 3.485, 4.659]]}}, "structure_relaxed_by_dft": {"cubic_cell_side_angstrom": 9.436, "positions_angstrom": {"B": [[2.06, 6.007, 7.506], [7.101, 7.94, 5.965], [6.668, 6.64, 1.588], [1.239, 3.564, 1.44], [8.261, 1.964, 5.348], [1.074, 3.541, 6.059], [7.007, 3.508, 0.204], [4.032, 6.76, 1.268], [3.153, 9.249, 0.355], [6.304, 1.943, 0.404], [6.899, 5.291, 6.91], [8.948, 1.33, 2.503], [2.292, 2.369, 4.866], [3.539, 0.373, 6.606], [8.939, 6.428, 6.608], [4.651, 7.54, 5.683], [4.211, 5.949, 3.775], [5.598, 2.889, 7.353]], "C": [[0.971, 6.528, 1.646], [8.501, 3.596, 9.388], [8.898, 0.226, 0.737], [1.107, 8.481, 7.219], [4.119, 3.044, 6.716], [2.112, 4.834, 6.274], [3.843, 8.506, 3.02], [4.659, 0.471, 7.759], [6.983, 2.775, 1.689], [0.981, 1.099, 2.975], [3.703, 7.009, 2.788], [8.225, 8.793, 6.526], [8.03, 6.169, 8.979], [0.993, 5.895, 8.597], [2.365, 4.63, 3.253], [8.685, 0.759, 6.549], [2.096, 7.649, 6.654], [8.095, 3.354, 6.423], [1.577, 6.292, 0.426], [1.813, 0.307, 9.229], [0.177, 1.102, 5.503], [9.231, 3.287, 1.065], [8.403, 2.73, 2.151], [6.768, 7.145, 3.087], [5.974, 1.054, 7.543], [4.062, 1.122, 5.116], [4.54, 5.87, 7.955], [2.237, 1.278, 6.986], [1.893, 2.235, 3.386], [6.906, 1.754, 4.535], [5.691, 3.211, 8.918], [1.269, 0.435, 7.854], [3.732, 4.489, 3.494], [4.837, 2.48, 0.494], [9.07, 6.688, 1.828], [8.014, 6.495, 0.915], [1.365, 3.64, 3.033], [2.439, 3.603, 0.565], [5.84, 8.488, 5.267], [1.361, 1.904, 5.93], [3.747, 2.612, 5.277], [2.959, 6.47, 0.278], [3.295, 6.176, 8.377], [6.836, 5.872, 8.329], [9.258, 1.08, 7.897], [9.14, 6.001, 8.132], [6.595, 0.069, 2.054], [5.598, 6.252, 8.791], [7.126, 4.567, 3.624], [9.243, 7.975, 6.977], [4.427, 3.344, 4.106], [6.642, 3.788, 6.466], [3.041, 9.359, 1.962], [0.886, 0.168, 0.834], [2.971, 2.497, 7.609], [3.382, 8.212, 6.239], [7.469, 6.434, 6.038], [4.811, 6.067, 5.156], [8.337, 0.638, 8.96], [6.867, 0.751, 8.812], [8.134, 0.048, 2.037], [9.062, 3.606, 5.389], [5.458, 6.98, 0.639], [1.605, 0.15, 2.059], [4.402, 9.351, 9.013]], "Si": [[5.906, 8.896, 0.444], [3.024, 9.028, 4.611], [6.135, 1.615, 2.816], [8.48, 7.904, 3.053], [3.846, 1.712, 3.055], [1.212, 6.304, 5.516], [5.707, 8.527, 3.379], [8.854, 3.882, 3.589], [9.19, 3.005, 7.867], [1.883, 3.943, 8.177], [6.63, 6.055, 4.498], [1.962, 6.412, 3.172], [0.685, 9.213, 4.303], [3.202, 1.989, 9.342], [5.846, 0.793, 5.668], [6.333, 4.602, 1.966], [4.056, 4.909, 6.406], [4.09, 4.132, 1.336], [6.202, 3.443, 4.692]]}}, "run_times": ["melt and quenches on learned NEPs in LAMMPS, and an anneal on PET-MAD-S 1.6, 6 runs (98 to 102 atoms): 2,863 to 3,834 s each on 4 vCPUs (Intel Xeon).", "r²SCAN+rVV10 relaxation in VASP, 6 runs (98 to 102 atoms): 306 to 780 s each on 16 vCPUs (AMD EPYC, Intel Xeon).", "r²SCAN response to a field in VASP, with no result, 2 runs: 50 to 2,798 s each on 16 vCPUs (AMD EPYC).", "r²SCAN+rVV10 elastic constants in VASP, 5 runs (98 to 102 atoms): 463 to 886 s each on 16 vCPUs (AMD EPYC, Intel Xeon).", "HSE06 levels in VASP, 4 runs (98 to 102 atoms): 52 to 75 s each on 16 vCPUs (AMD EPYC, Intel Xeon).", "r²SCAN optical spectrum in VASP, 4 runs (98 to 102 atoms): 160 to 261 s each on 16 vCPUs (AMD EPYC, Intel Xeon).", "r²SCAN response to a field in VASP, 2 runs (98 to 102 atoms): 540 to 1,713 s each on 16 vCPUs (AMD EPYC, Intel Xeon).", "r²SCAN+rVV10 force constants in VASP, 2 runs (98 to 102 atoms): 453 to 689 s each on 16 vCPUs (Intel Xeon).", "r²SCAN+rVV10 elastic constants in VASP, with no result: 178 s on 16 vCPUs (Intel Xeon)."]}